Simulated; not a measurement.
{"formula": "Ag2PuBr8", "space_group": "C2/m", "property": "band gap", "method": {"name": "HSE06, without phonons or spin–orbit coupling", "program": "dft", "known_error": "We have no test on such magnets, and in our tests on four magnetic dioxides of actinides HSE06 missed the measured gap by 0.3 eV on average."}, "notes": ["Whether the gap is direct is judged in the zone of the magnetic cell, which is twice as large as the crystal's primitive cell and folds its bands.", "Spin–orbit coupling, which is left out, splits a partly filled f shell, and may change this gap markedly.", "The remaining notes are on the crystal's structure and ground state.", "A partly filled 5f shell has several states in r²SCAN, and a calculation can end in one that is up to 0.1 eV per atom above the lowest, with another gap and another ranking of the magnetic orders.", "r²SCAN puts the filled 5f levels of plutonium too high and the empty ones too low, so the real gap may be much wider than r²SCAN's, as it was by 1.5 to 2 eV in our tests of three dioxides.", "r²SCAN+rVV10 can choose the wrong magnetic order, or give one to a crystal that really has none."], "caution": "The crystal's structure or ground state is in some doubt; see the notes after the results.", "values": {"band_gap_eV": 1.54, "gap_type": "indirect", "least_direct_gap_eV": 1.65, "band_gap_with_spin_orbit_eV": null}, "structure": {"cell": {"a": 10.807, "b": 10.578, "c": 6.885, "beta": 111.67}, "sites": [["Ag", "4i", 0.1458, 0, 0.6022], ["Pu", "2a", 0, 0, 0], ["Br", "4i", 0.2533, 0, 0.3201], ["Br", "4i", 0.4249, 0, 0.8249], ["Br", "8j", 0.0793, 0.1899, 0.7962]], "relaxed_in": "r²SCAN+rVV10", "starting_structure": "a calculated one from the Alexandria database"}, "ground_state": {"method": "r²SCAN+rVV10", "program": "dft", "energy_above_hull_meV_per_atom": 59, "band_gap_eV": 0.67, "band_gap_with_spin_orbit_eV": 0.8, "magnetic_order": "antiferromagnetic", "kind_of_order_is_decided_in_this_method": false}, "notes_on_the_results": {"notes": ["HSE06 with spin–orbit coupling isn't set up here for magnets. The change that the coupling makes in r²SCAN+rVV10 would leave a gap of 1.68 eV, but what it does to this partly filled shell there needn't hold in HSE06.", "The remaining notes are on the crystal's structure and ground state.", "The ground state's moments on plutonium are the spins alone, without the orbital moments that spin–orbit coupling brings. The real moments on plutonium, and their order, may be quite different, or they may vanish.", "The magnetic order is undecided, since the lowest states are too close to rank with confidence."]}, "run_times": {"this_property": ["HSE06 single point with band energies, 2 runs (22 atoms, 12 k-points, bands at 9 k-points, spin-polarised): 17 to 25 min each on 32 vCPUs (Intel Xeon).", "PBEsol+U single point, 2 runs (22 atoms, 4 k-points, spin-polarised): 17 to 57 s each on 4 vCPUs (Intel Xeon).", "PBEsol+U search for the lowest filling of the orbitals (22 atoms, 4 k-points, spin-polarised, light settings): 93 s on 4 vCPUs (Intel Xeon).", "Together these used 23 vCPU-hours."]}}